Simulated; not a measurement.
{"formula": "Cs2OsBr2Cl4", "space_group": "I4/mmm", "property": "relaxed structure and formation energy", "method": {"name": "r²SCAN+rVV10", "program": "dft"}, "notes": ["A learned potential took the relaxation's first steps, and DFT finished it. No distortion of lower symmetry was looked for, except any that an order of spins or orbitals brings, so the crystal may be unstable against one.", "The values with spin–orbit coupling rest on a further run, with no atom moved and the spins started along c. All the others leave it out.", "The hull is built from a list of measured and predicted phases of these elements, in the same method. Most of those were relaxed by a learned potential and then loosely by DFT, which in a few left the potential's cell as it was.", "In our tests the cohesive energies of 22 transition metals missed by 0.4 eV per atom on average, and a compound carries its elements' errors in proportion.", "The formation energy is relative to bcc Cs, hcp Os, solid Br₂ and Cl₂ molecules.", "Our list of phases has no other structure of this formula, so none was compared.", "Its gap is called direct or indirect in the zone of the magnetic cell, which is twice as large as the crystal's primitive cell and folds its bands.", "Without a U, the gap in r²SCAN+rVV10 of a compound with moments on an open d shell can be several times too narrow.", "The magnetic orders were compared without spin–orbit coupling, which is strong on Os, and can change which is lowest.", "r²SCAN+rVV10 can choose the wrong magnetic order, or give one to a crystal that really has none."], "caution": "Some of these results are doubtful; see the notes after them.", "structure": {"cell": {"a": 7.35, "c": 10.105}, "sites": [["Cs", "4d", 0, 0.5, 0.25], ["Os", "2a", 0, 0, 0], ["Br", "4e", 0, 0, 0.2482], ["Cl", "8h", 0.2252, 0.2252, 0]], "relaxed_in": "r²SCAN+rVV10", "before_relaxation": {"source": "a calculated one, made by putting other elements into a structure from the Materials Project or the Crystallography Open Database and relaxing it with the learned potential PET-OMat", "space_group": "I4/mmm", "cell": {"a": 7.639, "c": 10.498}, "sites": [["Cs", "4d", 0, 0.5, 0.25], ["Os", "2a", 0, 0, 0], ["Br", "4e", 0, 0, 0.2398], ["Cl", "8h", 0.2182, 0.2182, 0]]}}, "values": {"formation_energy_eV_per_atom": -1.416, "energy_above_hull_meV_per_atom": 1, "cohesive_energy_eV_per_atom": 3.46, "band_gap_eV": 0.39, "gap_is_direct": false, "least_direct_gap_eV": 0.45, "density_g_per_cm3": 4.61, "volume_Å3_per_atom": 30.33, "magnetic_order": "antiferromagnetic", "kind_of_order_is_decided_in_this_method": true, "net_moment_μB_per_formula_unit": 0.0, "formation_energy_with_spin_orbit_eV_per_atom": -1.425, "band_gap_with_spin_orbit_eV": 0.39, "dimensions_of_bonding": 3, "is_polar": false, "nearest_neighbours_Å": {"Os–Cl": 2.34, "Os–Br": 2.51, "Cs–Cl": 3.63}, "neighbours": {"Cs": "8 Cl at 3.63 Å and 4 Br at 3.67 Å [CsCl₈Br₄ cuboctahedron]", "Os": "4 Cl at 2.34 Å and 2 Br at 2.51 Å [OsCl₄Br₂ octahedron]", "Br": "1 Os at 2.51 Å and 4 Cs at 3.67 Å", "Cl": "1 Os at 2.34 Å and 4 Cs at 3.63 Å"}, "lowest_mixture_of_other_formulas": [{"formula": "Cs2OsCl6", "space_group": "I4/mmm", "share_of_atoms": 0.667, "formation_energy_eV_per_atom": -1.555, "structure_is_by_analogy": true}, {"formula": "Cs2OsBr6", "space_group": "I4/mmm", "share_of_atoms": 0.333, "formation_energy_eV_per_atom": -1.138, "structure_is_by_analogy": true}], "energy_above_that_mixture_meV_per_atom": 1}, "notes_on_the_results": {"notes": ["By the formula's charges, its Os has four 5d electrons, and in an octahedron spin–orbit coupling usually leaves such an ion with no moment (J = 0). So the real crystal may well have no moments on Os, and no order of them. In our tests K₂OsBr₆ and Ba₂YIrO₆ kept their moments even with the coupling, though both are really non-magnetic (Warzanowski et al., doi:10.1103/PhysRevB.108.125120, 2023; and Hammerath et al., arXiv:1707.06027, 2017)."], "on_the_method": {"known_error": "On compounds with a large volume per atom in our tests, it missed measured formation enthalpies by 0.06 eV per atom and volumes by 1.7% on average. Its competing phases and elements may have used any of our builds. Put on one zero, their energies agreed within 0.13 meV per atom in nine of ten, but about one magnetic run in fifty ended in another state."}}, "run_times": {"relaxation_and_ground_state": ["The learned potential PET-MAD, first guess at the structure, which DFT may not use (9 atoms): 14 s on 4 vCPUs (AMD EPYC).", "r²SCAN+rVV10 single point, 4 runs (9 atoms, spin-polarised): from 29 s (5×5×5 k-mesh, light settings) to 71 s (45 k-points) on 4 vCPUs (Intel Xeon), summing to 2.8 min.", "r²SCAN+rVV10 single point, 2 runs (spin-polarised): 22 s (9 atoms, 7×7×7 k-mesh) and 24 s (18 atoms, 64 k-points, light settings) on 16 vCPUs.", "r²SCAN+rVV10 relaxation (9 atoms, 5×5×5 k-mesh, spin-polarised, 7 steps): 2.0 min on 16 vCPUs (Intel Xeon).", "r²SCAN+rVV10 single point, 5 runs (9 atoms, light settings): from 12 s (5×5×5 k-mesh) to 25 s (128 k-points, spin-polarised) on 4 vCPUs (Intel Xeon), summing to 1.7 min.", "r²SCAN+rVV10 single point, 7 runs (18 atoms, spin-polarised): from 7 s (64 k-points, light settings) to 38 s (108 k-points) on 16 vCPUs, summing to 2.8 min.", "r²SCAN+rVV10 relaxation, 4 runs (spin-polarised): from 6 s (9 atoms, 5×5×5 k-mesh, 2 steps) to 23 s (18 atoms, 32 k-points, 5 steps) on 16 vCPUs, summing to 70 s.", "r²SCAN+rVV10 single point with band energies, 3 runs (18 atoms, spin-polarised): from 10 s (30 k-points, bands at 11 k-points) to 77 s (72 k-points, bands at 91 k-points) on 16 vCPUs, summing to 2.3 min.", "r²SCAN+rVV10+SOC single point with band energies (18 atoms, 30 k-points, bands at 11 k-points): 94 s on 16 vCPUs (Intel Xeon).", "Together these used 3.1 vCPU-hours."]}}